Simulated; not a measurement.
{"what": "The least recoil energy that knocks MoH off a surface, as in sputtering and in the ion step of plasma atomic layer etching", "surface": "a monolayer of MoS₂, then modified (added H: 4 in the cell, or 2.9 per nm²)", "kick": "It's given to the group MoH, led by its Mo, with ligands that it shared with its neighbours, along the outward normal.", "series": "Other records change the material, its ending, the modifier, its coverage, the kicked atoms or the angle.", "method": "Born–Oppenheimer molecular dynamics in plane-wave PAW DFT, with r²SCAN in VASP, a cutoff of 400 eV and no dipole correction. It has Γ alone, Gaussian smearing of 0.08 eV, whose free energy it follows, and the PAW files H, Mo and S.", "search": "The kicked atoms are given one common velocity, and the rest start still, at 0 K. Velocity Verlet moves them on VASP's forces, with no thermostat and a time step that keeps each move under about 0.1 Å. As bonds stretch, the electrons are solved again from spin-polarised starts, and a lower state is taken. A trial near the threshold then goes back to about where that state became the lower. The energy that it still gains is added to the outward motion of the kicked atoms and their ligands. A trial ends once the leading atom has turned back, or has come clear, with whatever it carries, by 2.5 Å more than the covalent radii's sum and at least 4 Å, or by 0.8 Å less once it's over the whole slab and pulled by under 0.2 eV/Å. One that does neither in 1.6 ps or 700 steps, or that nears the slab's next image, counts as not leaving. One that is clear counts as leaving if it has energy to spare. That is its kinetic energy along the normal, less the binding that remains and the numerical drift of the total energy, of which a hot molecule, or one with atoms that weren't kicked, is charged only its rise's share. The binding comes from the slab and the fragment calculated apart, each neutral and as it stands. Kicks are tried until one that takes it off and one that doesn't lie within 6%. That assumes that a stronger kick never does less, which can fail where the atom runs into others or can take them with it. Where that seemed likely, a weaker kick was tried too.", "limits": "This is one site and one direction, and counts only the first flight. What leaves is taken to be neutral, and the electrons stay in their lowest state that was found. Their total spin is free to change, which a real flight may be too quick for, and would then cost more. There are no vibrations, which would spread the threshold, and no spin–orbit coupling, which would lower it for a heavy open-shell atom. It isn't the ion energy at which sputtering begins, since an ion passes on only part of its energy, and that has to be turned outwards.", "check_against_measurements": "Three thresholds in r²SCAN were checked against electron-beam damage. A threshold's largest part is the energy to free an atom, which was checked by 24 elements' cohesive energies, without zero-point or spin–orbit terms. In r²SCAN those are a mean of 0.36 eV (6%) off, and the differences between elements 0.51 eV (25%), of which 94% have the right sign. The three thresholds meet the marks that were set beforehand, and those differences miss theirs, of 20%. Neither check has a surface of this sort, so it's unchecked.", "slab": "Mo₁₆H₄S₃₂, over 140 Å². The sheet has the bulk crystal's lattice, and hangs free. The modified layer is the lowest, in r²SCAN+rVV10 in our DFT code, of those that learned potentials proposed after 11,529 trial structures. A plasma leaves a layer that is less ordered, and often thicker. Its lattice is r²SCAN+rVV10's, from our DFT code. Its free atoms were relaxed in r²SCAN in VASP, to a largest force of 0.03 eV/Å.", "threshold_in_r²SCAN": {"eV": 18.0, "between_eV": [17.51, 18.47], "found": "as the middle of those two kicks, to within 2.7%", "the_Mo_leaves_just_above_it_as": "Mo"}, "the_kicked_atoms": {"about": "In r²SCAN, before the kick. Bonds are judged by distance, up to 1.25 times the covalent radii's sum, but none is counted between a compound's cations, and only one for an H on a non-metal. Bader's charges scatter by about 0.1 e between like atoms.", "kicked_mass_Da": 97.0, "depth_of_the_Mo_under_the_highest_atom_Å": 2.78, "bonds_to_the_rest_Å": {"Mo–S": [2.4, 2.4, 2.4, 2.42, 2.42, 2.46], "H–Mo": [1.9, 1.91]}, "bonds_within_the_group_Å": {"Mo–H": [2.06]}, "in_the_way": "Going straight, a kicked Mo would pass 1.87 Å from S 41. They're 2.46 Å apart at rest, and their covalent radii sum to 2.59. So it probably has to squeeze past, and the threshold may not be a measure of its bonds alone.", "Bader_charges_e": {"the_kicked_Mo": 1.2, "the_whole_group": 0.95, "mean_of_the_atoms_that_hold_it": {"Mo": 1.11, "S": -0.56}}, "the_slab's_gap_on_these_k_points_eV": 0.37}, "frozen_removal_energy": {"about": "The energy to take the kicked atoms far away with every atom frozen, theirs and the slab's, as single points on the r²SCAN structure. The slab and the free atoms are each neutral, and each the lowest that a few starting spins led to. The other methods start from r²SCAN's electronic states, and only rVV10 has long-range dispersion. Nothing relaxes, so it's more than a desorption energy.", "eV": {"r²SCAN": 11.53, "r²SCAN+rVV10": 11.91, "PBEsol": 13.24, "RPBE": 10.76, "HSE06": 11.44}, "the_methods": "agree that it costs energy", "spread_eV": 2.47, "spread_%_of_r²SCAN's": 21.4, "moments_in_r²SCAN_μB": {"free MoH": 5, "the slab that is left": 2.92}}, "trials_in_r²SCAN": [{"kick_eV": 14.88, "outcome": "the Mo turned back", "after_fs": 360, "steps_calculated": 208, "highest_rise_of_the_group's_centre_Å": 5.13, "gained_by_changes_of_spin_state_eV": 0.04, "drift_of_the_total_energy_%_of_the_kick": -0.1}, {"kick_eV": 16.45, "outcome": "the Mo turned back", "after_fs": 312, "steps_calculated": 248, "highest_rise_of_the_group's_centre_Å": 5.25, "gained_by_changes_of_spin_state_eV": 0.05, "drift_of_the_total_energy_%_of_the_kick": -0.1}, {"kick_eV": 17.51, "outcome": "Mo(SH) hadn't come clear when the time ran out, though any bonds to the slab were stretched far or broken", "kicked_atoms_that_tore_off_the_Mo": ["H"], "after_fs": 677, "steps_calculated": 701, "highest_rise_of_the_group's_centre_Å": 6.67, "gained_by_changes_of_spin_state_eV": 0.09, "drift_of_the_total_energy_%_of_the_kick": -0.4}, {"kick_eV": 18.47, "outcome": "Mo leaves", "kicked_atoms_that_the_Mo_left_behind": ["H"], "after_fs": 286, "steps_calculated": 270, "highest_rise_of_the_group's_centre_Å": 6.12, "kinetic_energy_along_the_normal_eV": 0.33, "binding_that_remains_eV": 0.13, "spare_eV": 0.28, "gained_by_changes_of_spin_state_eV": 0.36, "drift_of_the_total_energy_%_of_the_kick": -0.4}, {"kick_eV": 19.49, "outcome": "Mo leaves", "kicked_atoms_that_the_Mo_left_behind": ["H"], "after_fs": 233, "steps_calculated": 213, "highest_rise_of_the_group's_centre_Å": 5.77, "kinetic_energy_along_the_normal_eV": 0.35, "binding_that_remains_eV": 0.14, "spare_eV": 0.28, "gained_by_changes_of_spin_state_eV": 0.01, "drift_of_the_total_energy_%_of_the_kick": -0.4}, {"kick_eV": 20.56, "outcome": "MoS leaves", "kicked_atoms_that_the_Mo_left_behind": ["H"], "after_fs": 376, "steps_calculated": 324, "highest_rise_of_the_group's_centre_Å": 6.49, "kinetic_energy_along_the_normal_eV": 0.28, "binding_that_remains_eV": 0.17, "spare_eV": 0.14, "gained_by_changes_of_spin_state_eV": 0.01, "drift_of_the_total_energy_%_of_the_kick": -0.8}], "tests_of_the_method": {"The frozen removal energy in r²SCAN on a shifted 2×2 mesh": {"eV": 11.37, "difference_eV": -0.17, "difference_%": -1.5}}, "structure": {"about": "In Å, with atoms counted from 0.", "cell": [[12.693, 0.0, 0.0], [-6.346, 10.992, 0.0], [0.0, 0.0, 18.3]], "symbols": ["S", "S", "S", "S", "S", "S", "S", "S", "S", "S", "S", "S", "S", "S", "S", "S", "Mo", "Mo", "Mo", "Mo", "Mo", "Mo", "Mo", "Mo", "Mo", "Mo", "Mo", "Mo", "Mo", "Mo", "Mo", "Mo", "S", "S", "S", "S", "S", "S", "S", "S", "S", "S", "S", "S", "S", "S", "S", "S", "H", "H", "H", "H"], "positions": [[1.61, 0.895, 1.989], [-0.004, 3.701, 1.953], [-1.598, 6.445, 1.996], [-3.188, 9.154, 2.02], [4.767, 0.879, 1.948], [3.208, 3.684, 1.99], [1.588, 6.438, 2.018], [-0.004, 9.184, 2.051], [7.876, 0.905, 2.046], [6.332, 3.615, 2.055], [4.748, 6.412, 2.038], [3.129, 9.171, 2.061], [11.186, 0.858, 1.862], [9.524, 3.751, 1.916], [7.907, 6.393, 2.029], [6.33, 9.144, 2.021], [-0.064, 1.834, 3.515], [-1.596, 4.603, 3.533], [-3.191, 7.318, 3.573], [-4.776, 10.06, 3.568], [3.268, 1.79, 3.574], [1.566, 4.602, 3.556], [-0.021, 7.323, 3.575], [-1.627, 10.094, 3.601], [6.207, 1.74, 3.667], [4.758, 4.581, 3.593], [3.164, 7.327, 3.601], [1.525, 10.084, 3.68], [9.692, 1.904, 3.407], [7.96, 4.561, 3.576], [6.333, 7.322, 3.587], [4.776, 10.122, 3.565], [1.559, 0.91, 5.12], [-0.023, 3.684, 5.106], [-1.609, 6.397, 5.126], [-3.216, 9.143, 5.138], [4.649, 0.867, 5.273], [3.171, 3.68, 5.152], [1.565, 6.404, 5.135], [-0.061, 9.107, 5.167], [7.687, 0.802, 5.514], [6.317, 3.67, 5.174], [4.753, 6.409, 5.15], [3.184, 9.136, 5.184], [11.118, 0.967, 5.151], [9.56, 3.649, 5.123], [7.924, 6.387, 5.134], [6.33, 9.171, 5.127], [7.943, 2.514, 3.802], [1.661, 2.694, 3.557], [9.354, 0.118, 3.865], [6.783, 0.222, 6.36]], "held_atoms": [], "kicked_atoms": [29, 48], "direction_of_the_kick": [0, 0, 1], "moves_of_over_0.2_Å_by_the_end_of_the_trial_at_18.47_eV": {"S 0": [-0.07, -0.03, 0.53], "S 1": [0.12, -0.09, 0.49], "S 2": [0.06, -0.05, 0.4], "S 3": [-0.09, 0.16, 0.39], "S 4": [-0.12, -0.02, 0.55], "S 5": [-0.1, -0.17, 0.47], "S 6": [0.06, 0.12, 0.46], "S 7": [0.04, -0.04, 0.46], "S 8": [-0.04, 0.03, 0.52], "S 9": [-0.04, 0.13, 0.58], "S 10": [-0.02, -0.07, 0.47], "S 11": [0.0, -0.08, 0.5], "S 12": [0.11, -0.09, 0.51], "S 13": [0.05, -0.12, 0.58], "S 14": [-0.05, 0.3, 0.24], "S 15": [0.05, 0.22, 0.37], "Mo 16": [0.1, -0.11, 0.61], "Mo 17": [0.03, -0.1, 0.45], "Mo 18": [-0.12, 0.07, 0.29], "Mo 19": [-0.02, 0.1, 0.57], "Mo 20": [-0.21, -0.14, 0.56], "Mo 21": [0.07, 0.08, 0.36], "Mo 22": [0.02, -0.01, 0.45], "Mo 23": [0.0, -0.11, 0.38], "Mo 24": [-0.15, 0.15, 0.41], "Mo 25": [-0.05, -0.14, 0.54], "Mo 26": [0.04, -0.03, 0.5], "Mo 27": [-0.01, -0.05, 0.46], "Mo 28": [0.04, -0.09, 0.54], "Mo 29": [0.13, 0.26, 6.12], "Mo 30": [0.05, 0.17, 0.34], "Mo 31": [0.01, -0.08, 0.45], "S 32": [-0.06, -0.06, 0.72], "S 33": [0.1, 0.04, 0.48], "S 34": [-0.13, 0.03, 0.26], "S 35": [-0.02, -0.09, 0.43], "S 36": [-0.02, -0.09, 0.42], "S 37": [-0.06, -0.07, 0.48], "S 38": [0.01, -0.01, 0.52], "S 39": [-0.02, -0.04, 0.49], "S 40": [0.16, 0.27, -0.17], "S 41": [0.15, -0.01, 0.73], "S 42": [0.14, 0.0, 0.28], "S 43": [-0.03, -0.04, 0.53], "S 44": [-0.04, -0.06, 0.48], "S 45": [-0.04, 0.0, 0.33], "S 46": [0.02, -0.13, 0.3], "S 47": [0.02, -0.02, 0.54], "H 48": [0.73, 2.76, 0.57], "H 49": [-0.11, 0.03, 0.64], "H 50": [0.17, -0.23, 0.03], "H 51": [1.14, 0.98, 0.32]}}, "run_times": ["r²SCAN relaxation in VASP (52 atoms): 870 s on 16 vCPUs (AMD EPYC).", "single point in VASP (r²SCAN), 7 runs (50 to 52 atoms): 181 to 961 s each on 16 vCPUs (AMD EPYC, Intel Xeon).", "single points of a free atom or molecule in VASP, in several spin states (r²SCAN), 3 runs (1 to 2 atoms): 260 to 374 s each on 16 vCPUs (AMD EPYC).", "a leg of a r²SCAN trajectory in VASP, 34 runs (52 atoms): 1,456 to 5,437 s each on 16 vCPUs (AMD EPYC, Intel Xeon).", "single points in VASP (r²SCAN, r²SCAN+rVV10, PBEsol, RPBE), 2 runs (50 to 52 atoms): 230 to 330 s each on 16 vCPUs (AMD EPYC, Intel Xeon).", "single points of a free atom or molecule in VASP, in several spin states (r²SCAN, r²SCAN+rVV10, PBEsol, RPBE) (2 atoms): 389 s on 16 vCPUs (AMD EPYC).", "r²SCAN single point in VASP, with Bader's charges by critic2 (52 atoms): 114 s on 16 vCPUs (AMD EPYC).", "single points in VASP (r²SCAN, HSE06), 2 runs (50 to 52 atoms): 325 to 747 s each on 16 vCPUs (AMD EPYC).", "single points of a free atom or molecule in VASP, in several spin states (r²SCAN, HSE06) (2 atoms): 436 s on 16 vCPUs (Intel Xeon)."]}